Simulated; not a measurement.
{"formula": "MnFeAl2", "space_group": "Pmm2", "property": "magnetocrystalline anisotropy and orbital moments", "method": {"name": "r²SCAN with spin–orbit coupling, in the projected form, by second variation, summed by tetrahedra", "program": "dft", "known_error": "On 20 ferromagnetic metals in our tests, given their measured structures and orders, it had the measured easy direction for 16 and the anisotropy constant within a factor of two for 10, but another order can reverse its sign. r²SCAN has no unique form for spins that can tilt. On 60 random magnets with small cells, in the DFT code but with smearing, older PAW data and coarser k-meshes, the spin–orbit part in its multicollinear form, which we trust less, differed from the projected form's by a median of 21%, and had the other sign for 6. In the projected form, second variation came within 10% of self-consistent runs for 56 of the 58 of those that had both."}, "notes": ["These values belong to the calculated collinear order, which may well not be the real one, and another order would have others.", "The anisotropy is for 0 K, and includes the dipolar energy. We haven't tested the orbital moments against measurements.", "An element's sites are numbered as they come in the structure.", "The remaining notes are on the crystal's structure and ground state.", "r²SCAN puts the magnetic metals Cr, Fe and Co too low in energy beside many of their compounds, so one that has been made can seem unstable, most of all where that element is among its competing phases.", "r²SCAN can give a metal moments that are too large, or that the real one lacks, and can choose the wrong order."], "caution": "The crystal's structure or ground state is in some doubt; see the notes after the results.", "structure": {"cell": {"a": 2.724, "b": 4.297, "c": 4.558}, "sites": [["Mn", "1a", 0, 0, 0], ["Fe", "1b", 0, 0.5, 0.3388], ["Al", "1c", 0.5, 0, 0.4896], ["Al", "1d", 0.5, 0.5, 0.8537]], "relaxed_in": "r²SCAN", "starting_structure": "a calculated one from the Alexandria database"}, "values": {"anisotropy_constant_MJ_per_m3": 0.42, "anisotropy_energy_meV_per_magnetic_atom": 0.071, "easy_axis": "a", "hard_axis": "c", "direction_is_clear_of_the_k_point_error": true, "orbital_moments_μB": {"spins along a": {"Mn": 0.019, "Fe": 0.054}, "spins along b": {"Mn": 0.016, "Fe": 0.053}}}, "ground_state": {"method": "r²SCAN", "program": "dft", "energy_above_hull_meV_per_atom": 33, "magnetic_order": "antiferromagnetic"}, "notes_on_the_results": {"notes": ["In the calculated order, spins are parallel out to 2.72 Å, and opposed in all of the Fe–Mn pairs at 3.70 Å and in none at 3.80 Å. The real crystal's pattern can be another.", "Spin–orbit coupling is added to the collinear state by second variation. In r²SCAN the spin moments within atomic spheres are Mn ±3.13, Fe ±2.51, Al1 ±0.03, Al2 ±0.05 μB. The magnetic atoms are taken to be those of Mn and Fe.", "The easiest direction is a. Spins along b cost 0.071 meV per magnetic atom more, and along c, the hardest, 0.092. The barrier between the first two is K = 0.42 MJ/m³, to within about 0.02 from the k-points and how they are summed.", "In meV per magnetic atom, the energy along b less that along a is made of +0.047 from spin–orbit coupling in second variation with smearing, +0.005 from removing the smearing and +0.018 from the dipolar fields between the atoms (without a sample's shape). Half the change in each element's spin–orbit energy is Mn +0.017, Fe +0.025, Al +0.003. That splits what two elements cause together equally between them, and would add up to the first part if second order were exact.", "Orbital moments are means over a site's atoms, projected on orthogonalised (Löwdin) atomic orbitals, in second variation, and positive where parallel to the atom's spin.", "The dipolar part is summed over the spin density of the run without spin–orbit coupling. It leaves out each atom's field on itself, taking an atom to be all the points that lie nearest to it.", "In its projected form, r²SCAN sees the spin density only along the direction that is being tested, so a tilt of the spins away from that direction has no exchange field.", "The finest k-mesh has 3,136 points. The directions' energies are summed on it by tetrahedra, which have no smearing but converge more slowly with the k-mesh. The density, the spin and orbital moments and the elements' shares have a Gaussian smearing of 0.1 eV. The PAW data and the cutoff, of 561 eV, are the defaults of the DFT code.", "The remaining notes are on the crystal's structure and ground state.", "The crystal lies 33 meV per atom above another structure of this formula, one from our own calculations in space group I4/mmm."]}, "run_times": {"this_property": ["r²SCAN single point (8 atoms, 392 k-points, spin-polarised): 33 s on 4 vCPUs (Intel Xeon).", "NumPy and SciPy, dipolar sum over the spin density: 4 s on 4 vCPUs (Intel Xeon).", "r²SCAN single point with force-theorem magnetic anisotropy, continued from the converged state (8 atoms, 392 k-points, 3,136-point k-mesh for the non-self-consistent bands, spin-polarised): 7.5 min on 4 vCPUs (Intel Xeon).", "Together these used 32 vCPU-minutes."]}}